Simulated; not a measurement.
{"formula": "MgPt12In3", "space_group": "P4/mmm", "property": "optical response and colour of a metal", "method": {"name": "r²SCAN", "program": "dft", "known_error": "In our tests on 21 metals, its reflectance near 633 nm missed the measured one by 4 percentage points in the median, but by 19 to 28 in copper, TiN and AuAl₂, and in an earlier test by 38 in VN."}, "notes": ["The spectrum is that of independent particles, without local fields or spin–orbit coupling. The free electrons' damping isn't calculated, but taken as 0.1 eV. The transitions between bands are smeared by 0.1 eV, and their lifetimes, which would smooth peaks and dips, are left out.", "A reflectance is a flat surface's at normal incidence, and the colour is that of its mirror reflection in daylight. They and ε are means over polarisations. The film is free-standing and has that mean ε, and the sunlight is AM1.5G. The sphere is far smaller than the wavelength, and a value for a range is a mean over photon energy.", "The lowest plasmon is taken as the first energy at which ε₁ rises through zero with an ε₂ under 2, or under 5 if that zero is sharp. The strongest peak of energy loss can lie far higher. Over 8 eV ε₁ often grazes zero, so the plasmon can be many eV wide, and another zero could have counted. Its energy hasn't been tested against measurement."], "values": {"unscreened_plasma_energy_of_free_electrons_eV": 4.51, "least_unscreened_plasma_energy_over_polarisations_eV": 3.88, "polarisation_of_plasmon_and_onset": "across c", "lowest_plasmon_eV": 22.73, "interband_onset_eV": null, "reflectance_percent": {"450 nm": 61, "550 nm": 68, "633 nm": 63, "650 nm": 62}, "permittivity_at_633_nm": {"ε1": 3.2, "ε2": 40}, "interband_ε2": {"0.5 eV": 45, "0.75 eV": 37, "1 eV": 33, "1.25 eV": 26, "1.5 eV": 28, "2 eV": 41, "3 eV": 14, "5 eV": 6.6}, "colour_CIELAB": {"L*": 86, "a*": -4, "b*": 5, "C*": 6}, "sunlight_absorbed_by_an_opaque_piece_percent": 37, "daylight_through_a_10_nm_film_percent": 13, "width_of_hyperbolic_range_eV": 0.0, "absorption_of_a_small_sphere_in_water_um2_per_um3": {"400 to 700 nm": 12, "700 to 1350 nm": 4.5}, "mean_interband_ε2_from_800_to_2500_nm": 32}, "structure": {"cell": {"a": 3.993, "c": 15.983}, "sites": [["Mg", "1a", 0, 0, 0], ["Pt", "1c", 0.5, 0.5, 0], ["Pt", "1d", 0.5, 0.5, 0.5], ["Pt", "2h", 0.5, 0.5, 0.2472], ["Pt", "4i", 0, 0.5, 0.1204], ["Pt", "4i", 0, 0.5, 0.3735], ["In", "1b", 0, 0, 0.5], ["In", "2g", 0, 0, 0.247]], "relaxed_in": "r²SCAN", "starting_structure": "a calculated one from the Alexandria database"}, "ground_state": {"method": "r²SCAN", "program": "dft", "energy_above_hull_meV_per_atom": 2, "magnetic_order": "none"}, "notes_on_the_results": {"notes": ["The free electrons' plasma energy is 4.51 eV (4.8 across c and 3.9 along c). The plasmon is given for light polarised across c, where the crystal conducts best. That polarisation's ε₁ first rises through zero at 1.25 eV, but with an ε₂ of 27 that is too damped to count as a plasmon. The lowest zero that is sharp, or has little loss, is the plasmon at 22.73 eV.", "Up to 8 eV, the mean ε₂ of the transitions between bands has a local peak of 41 at 2.0 eV. For light polarised across c, the ε₂ of the transitions between bands is already over 1 at 0.3 eV, the lowest energy that is looked at, so no onset is given. A clear window, in which it stays under 1 just above the plasmon, is looked for only where the plasmon lies under 5 eV.", "The absorption of a small sphere of it in water has no strong, clear peak between 0.5 and 5 eV, but rises to 69 μm² per μm³ by 5 eV. The sphere's plasmon needs ε₁ near −3.5 and a small ε₂.", "From 5.37 eV to 5.43 eV, ε₁ is negative for one polarisation and positive for another, and that is the widest of several such stretches. But to count as hyperbolic it has to be larger in size than ε₂ in both, and no such range is 0.05 eV wide. Within that stretch it comes nearest at 5.40 eV, where ε is −0.23 + 6.3i across c and 0.03 + 6.3i along c."]}, "run_times": {"this_property": ["r²SCAN single point with independent-particle optics (16 atoms, 256 k-points, 128-point k-mesh for the optics, 272 bands, k·p interpolation between the k-points): 5.7 min on 4 vCPUs (Intel Xeon)."]}}